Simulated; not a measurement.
{"series": "Hf0.5Zr0.5O2 with 1 X on cation sites and 1 Ta on cation sites, in a cell of 32 formula units, stress-free", "what_changes": "the element X", "about": "These values are gathered from the members' own records, and the series may have further members that aren't given here. A pair of members is compared in the methods that have both. The methods disagree on it if two put it in opposite orders, each by more than any stated margin, and it's otherwise too close to tell if one is within that margin. Signs are counted likewise. A percentage is null where the mean size is within the margin. Agreement between methods doesn't show that they're right.", "quantities": [{"quantity": "the monoclinic (P2₁/c) phase's energy over the polar phase's, in meV per formula unit", "methods_and_checks": ["DFT, from structures that the learned potential PET-MAD proposed. Each semilocal functional has its own relaxations, and any other method is a single point on those of r²SCAN+rVV10. The nearest checks against measurements follow, for r²SCAN+rVV10. The tetragonal phase's energy over the monoclinic's at 0 K, against the heats of that change in hot HfO2 and ZrO2: 28% too high on 2 values (mark 30%); the change is 98% off. This missed our marks. Whether the dopants with which one lab found a high remanent polarisation (Y, La, Sr, Ba, Nd, Sm and Er) favour polar over monoclinic HfO2, at 6.25%, more than those with a low one (Al, Ga, In, Mg, Co and Ni): 42 of 42 pairs go the right way. This met our marks. The order within either group wasn't tested. Which way HfO2's phases move with more Y, Sr, Ba, Mg or Ce, against experiment: 5 of 6 go the right way. This met our marks. The wrong one is Mg's."], "members": [{"member": "Al", "r²SCAN+rVV10": -40.8, "r²SCAN": -56.9, "PBEsol": -57.9, "LDA": -46.3, "HSE06": -67.7}, {"member": "Ga", "r²SCAN+rVV10": -38.7, "r²SCAN": -54.9, "PBEsol": -55.7, "LDA": -44.0, "HSE06": -65.3}, {"member": "In", "r²SCAN+rVV10": -36.2, "r²SCAN": -52.7, "PBEsol": -53.3, "LDA": -41.2, "HSE06": -62.4}, {"member": "Sc", "r²SCAN+rVV10": -39.5, "r²SCAN": -56.1, "PBEsol": -57.0, "LDA": -44.9, "HSE06": -65.9}, {"member": "Y", "r²SCAN+rVV10": -35.7, "r²SCAN": -52.1, "PBEsol": -53.2, "LDA": -41.2, "HSE06": -61.6}, {"member": "La", "r²SCAN+rVV10": -29.8, "r²SCAN": -45.5, "PBEsol": -46.9, "LDA": -35.0, "HSE06": -54.2}, {"member": "Gd", "r²SCAN+rVV10": -34.4, "r²SCAN": -50.7, "PBEsol": -52.0, "LDA": -40.1, "HSE06": -60.0}, {"member": "Lu", "r²SCAN+rVV10": -37.2, "r²SCAN": -53.7, "PBEsol": -54.7, "LDA": -42.8, "HSE06": -63.1}], "agreement": {"margin": 2.0, "all methods": {"on_each_member's_sign": {"agree": 8, "disagree": 0}, "on_each_pair's_order": {"agree": 19, "disagree": 0, "too_close_to_tell": 9}}, "r²SCAN against r²SCAN+rVV10": {"on_each_member's_sign": {"agree": 8, "disagree": 0}, "on_each_pair's_order": {"agree": 19, "disagree": 0, "too_close_to_tell": 9}, "mean_difference": -16.3, "mean_absolute_difference_as_percent_of_the_mean_size": 44.6, "mean_absolute_difference_in_changes_between_members_as_percent_of_their_mean_size": 8.3}, "PBEsol against r²SCAN+rVV10": {"on_each_member's_sign": {"agree": 8, "disagree": 0}, "on_each_pair's_order": {"agree": 20, "disagree": 0, "too_close_to_tell": 8}, "mean_difference": -17.3, "mean_absolute_difference_as_percent_of_the_mean_size": 47.3, "mean_absolute_difference_in_changes_between_members_as_percent_of_their_mean_size": 6.9}, "LDA against r²SCAN+rVV10": {"on_each_member's_sign": {"agree": 8, "disagree": 0}, "on_each_pair's_order": {"agree": 20, "disagree": 0, "too_close_to_tell": 8}, "mean_difference": -5.4, "mean_absolute_difference_as_percent_of_the_mean_size": 14.8, "mean_absolute_difference_in_changes_between_members_as_percent_of_their_mean_size": 6.8}, "HSE06 against r²SCAN+rVV10": {"on_each_member's_sign": {"agree": 8, "disagree": 0}, "on_each_pair's_order": {"agree": 20, "disagree": 0, "too_close_to_tell": 8}, "mean_difference": -26.0, "mean_absolute_difference_as_percent_of_the_mean_size": 71.1, "mean_absolute_difference_in_changes_between_members_as_percent_of_their_mean_size": 21.6}}}, {"quantity": "the tetragonal (P4₂/nmc) phase's energy over the polar phase's, in meV per formula unit", "methods_and_checks": ["DFT, from structures that the learned potential PET-MAD proposed. Each semilocal functional has its own relaxations, and any other method is a single point on those of r²SCAN+rVV10. The nearest checks against measurements follow, for r²SCAN+rVV10. The tetragonal phase's energy over the monoclinic's at 0 K, against the heats of that change in hot HfO2 and ZrO2: 28% too high on 2 values (mark 30%); the change is 98% off. This missed our marks. Whether the dopants with which one lab found a high remanent polarisation (Y, La, Sr, Ba, Nd, Sm and Er) favour polar over monoclinic HfO2, at 6.25%, more than those with a low one (Al, Ga, In, Mg, Co and Ni): 42 of 42 pairs go the right way. This met our marks. The order within either group wasn't tested. Which way HfO2's phases move with more Y, Sr, Ba, Mg or Ce, against experiment: 5 of 6 go the right way. This met our marks. The wrong one is Mg's."], "members": [{"member": "Al", "r²SCAN+rVV10": 35.0, "r²SCAN": 35.2, "PBEsol": 34.8, "LDA": 26.4, "HSE06": 34.2}, {"member": "Ga", "r²SCAN+rVV10": 35.4, "r²SCAN": 36.4, "PBEsol": 33.9, "LDA": 24.1, "HSE06": 34.9}, {"member": "In", "r²SCAN+rVV10": 53.9, "r²SCAN": 55.0, "PBEsol": 50.8, "LDA": 41.6, "HSE06": 53.4}, {"member": "Sc", "r²SCAN+rVV10": 54.2, "r²SCAN": 55.9, "PBEsol": 51.2, "LDA": 41.1, "HSE06": 54.1}, {"member": "Y", "r²SCAN+rVV10": 48.4, "r²SCAN": 50.4, "PBEsol": 45.8, "LDA": 34.9, "HSE06": 49.1}, {"member": "La", "note": "Its own record lists a doubt. Of the Hf and Zr that could have eight bonds in the tetragonal cell, fewer keep them in r²SCAN (40%) than in r²SCAN+rVV10 (100%). So that cell has distorted there, and part of the difference between the functionals is one of structure.", "r²SCAN+rVV10": 46.8, "PBEsol": 43.7, "LDA": 33.8, "HSE06": 47.4}, {"member": "Gd", "r²SCAN+rVV10": 47.8, "r²SCAN": 49.6, "PBEsol": 45.2, "LDA": 34.4, "HSE06": 48.0}, {"member": "Lu", "r²SCAN+rVV10": 51.1, "r²SCAN": 53.0, "PBEsol": 48.5, "LDA": 38.0, "HSE06": 51.1}]}, {"quantity": "the polar phase's gap, in eV", "methods_and_checks": ["DFT, from structures that the learned potential PET-MAD proposed. Each semilocal functional has its own relaxations, and any other method is a single point on those of r²SCAN+rVV10. The gap counts a defect's level. The nearest checks against measurements follow. The HSE06 gap, against a film of Hf0.5Zr0.5O2: 6% too high on 1 value (mark 10%). This met our marks."], "members": [{"member": "Al", "r²SCAN+rVV10": 4.12, "r²SCAN": 4.13, "PBEsol": 3.64, "LDA": 3.62, "HSE06": 5.26}, {"member": "Ga", "r²SCAN+rVV10": 4.17, "r²SCAN": 4.19, "PBEsol": 3.67, "LDA": 3.66, "HSE06": 5.31}, {"member": "In", "r²SCAN+rVV10": 4.2, "r²SCAN": 4.21, "PBEsol": 3.69, "LDA": 3.69, "HSE06": 5.34}, {"member": "Sc", "r²SCAN+rVV10": 4.2, "r²SCAN": 4.21, "PBEsol": 3.7, "LDA": 3.69, "HSE06": 5.33}, {"member": "Y", "r²SCAN+rVV10": 4.2, "r²SCAN": 4.22, "PBEsol": 3.7, "LDA": 3.7, "HSE06": 5.34}, {"member": "La", "r²SCAN+rVV10": 4.17, "r²SCAN": 4.19, "PBEsol": 3.68, "LDA": 3.66, "HSE06": 5.31}, {"member": "Gd", "r²SCAN+rVV10": 4.2, "r²SCAN": 4.21, "PBEsol": 3.7, "LDA": 3.69, "HSE06": 5.34}, {"member": "Lu", "r²SCAN+rVV10": 4.19, "r²SCAN": 4.2, "PBEsol": 3.69, "LDA": 3.68, "HSE06": 5.34}], "agreement": {"margin": 0.03, "all methods": {"on_each_member's_sign": {"agree": 8, "disagree": 0}, "on_each_pair's_order": {"agree": 6, "disagree": 0, "too_close_to_tell": 22}}, "r²SCAN against r²SCAN+rVV10": {"on_each_member's_sign": {"agree": 8, "disagree": 0}, "on_each_pair's_order": {"agree": 7, "disagree": 0, "too_close_to_tell": 21}, "mean_difference": 0.0137, "mean_absolute_difference_as_percent_of_the_mean_size": 0.3, "mean_absolute_difference_in_changes_between_members_as_percent_of_their_mean_size": null}, "PBEsol against r²SCAN+rVV10": {"on_each_member's_sign": {"agree": 8, "disagree": 0}, "on_each_pair's_order": {"agree": 6, "disagree": 0, "too_close_to_tell": 22}, "mean_difference": -0.498, "mean_absolute_difference_as_percent_of_the_mean_size": 11.9, "mean_absolute_difference_in_changes_between_members_as_percent_of_their_mean_size": null}, "LDA against r²SCAN+rVV10": {"on_each_member's_sign": {"agree": 8, "disagree": 0}, "on_each_pair's_order": {"agree": 7, "disagree": 0, "too_close_to_tell": 21}, "mean_difference": -0.508, "mean_absolute_difference_as_percent_of_the_mean_size": 12.1, "mean_absolute_difference_in_changes_between_members_as_percent_of_their_mean_size": null}, "HSE06 against r²SCAN+rVV10": {"on_each_member's_sign": {"agree": 8, "disagree": 0}, "on_each_pair's_order": {"agree": 7, "disagree": 0, "too_close_to_tell": 21}, "mean_difference": 1.14, "mean_absolute_difference_as_percent_of_the_mean_size": 27.3, "mean_absolute_difference_in_changes_between_members_as_percent_of_their_mean_size": null}}}, {"quantity": "the barrier to uniform reversal by the tetragonal structure, in meV per formula unit", "methods_and_checks": ["DFT, from structures that the learned potential PET-MAD proposed. Each semilocal functional has its own relaxations, and any other method is a single point on those of r²SCAN+rVV10. A barrier is its top over the starting state, so it leaves out the larger climb from any lower structure on the way. Barriers have no measured values. The nearest checks against measurements follow, for r²SCAN+rVV10. The steepest slope of a uniform reversal's energy against its polarisation, on the route where it's least, against the coercive fields along c of (111) HfO2 films with Ce, Y or Zr: 7.7 times as large on 5 values (mark 50%). This missed our marks. Films switch by nuclei and moving walls."], "members": [{"member": "Al", "r²SCAN+rVV10": 47.3, "r²SCAN": 45.6, "PBEsol": 46.9, "LDA": 44.5, "HSE06": 42.8}, {"member": "Ga", "r²SCAN+rVV10": 46.3, "r²SCAN": 43.8, "PBEsol": 45.0, "LDA": 42.7, "HSE06": 42.3}, {"member": "In", "r²SCAN+rVV10": 61.4, "r²SCAN": 59.8, "PBEsol": 58.4, "LDA": 56.1, "HSE06": 57.9}, {"member": "Sc", "r²SCAN+rVV10": 62.3, "r²SCAN": 62.1, "PBEsol": 59.2, "LDA": 57.3, "HSE06": 59.1}, {"member": "Y", "r²SCAN+rVV10": 57.1, "r²SCAN": 56.7, "PBEsol": 54.7, "LDA": 52.4, "HSE06": 54.6}, {"member": "La", "r²SCAN+rVV10": 56.6, "r²SCAN": 66.9, "PBEsol": 53.6, "LDA": 50.2, "HSE06": 54.3}, {"member": "Gd", "r²SCAN+rVV10": 57.1, "r²SCAN": 56.0, "PBEsol": 54.0, "LDA": 51.8, "HSE06": 54.5}, {"member": "Lu", "r²SCAN+rVV10": 59.4, "r²SCAN": 58.7, "PBEsol": 56.9, "LDA": 55.0, "HSE06": 56.3}], "agreement": {"margin": 2.0, "all methods": {"on_each_member's_sign": {"agree": 8, "disagree": 0}, "on_each_pair's_order": {"agree": 17, "disagree": 4, "too_close_to_tell": 7}}, "r²SCAN against r²SCAN+rVV10": {"on_each_member's_sign": {"agree": 8, "disagree": 0}, "on_each_pair's_order": {"agree": 18, "disagree": 3, "too_close_to_tell": 7}, "mean_difference": 0.263, "mean_absolute_difference_as_percent_of_the_mean_size": 4.1, "mean_absolute_difference_in_changes_between_members_as_percent_of_their_mean_size": 53.0}, "PBEsol against r²SCAN+rVV10": {"on_each_member's_sign": {"agree": 8, "disagree": 0}, "on_each_pair's_order": {"agree": 22, "disagree": 0, "too_close_to_tell": 6}, "mean_difference": -2.35, "mean_absolute_difference_as_percent_of_the_mean_size": 4.2, "mean_absolute_difference_in_changes_between_members_as_percent_of_their_mean_size": 15.8}, "LDA against r²SCAN+rVV10": {"on_each_member's_sign": {"agree": 8, "disagree": 0}, "on_each_pair's_order": {"agree": 22, "disagree": 0, "too_close_to_tell": 6}, "mean_difference": -4.69, "mean_absolute_difference_as_percent_of_the_mean_size": 8.4, "mean_absolute_difference_in_changes_between_members_as_percent_of_their_mean_size": 19.2}, "HSE06 against r²SCAN+rVV10": {"on_each_member's_sign": {"agree": 8, "disagree": 0}, "on_each_pair's_order": {"agree": 19, "disagree": 0, "too_close_to_tell": 9}, "mean_difference": -3.21, "mean_absolute_difference_as_percent_of_the_mean_size": 5.7, "mean_absolute_difference_in_changes_between_members_as_percent_of_their_mean_size": 13.5}}}, {"quantity": "the barrier to uniform reversal across the cation planes, in meV per formula unit", "methods_and_checks": ["DFT, from structures that the learned potential PET-MAD proposed. Each semilocal functional has its own relaxations, and any other method is a single point on those of r²SCAN+rVV10. A barrier is its top over the starting state, so it leaves out the larger climb from any lower structure on the way. Barriers have no measured values. The nearest checks against measurements follow, for r²SCAN+rVV10. The steepest slope of a uniform reversal's energy against its polarisation, on the route where it's least, against the coercive fields along c of (111) HfO2 films with Ce, Y or Zr: 7.7 times as large on 5 values (mark 50%). This missed our marks. Films switch by nuclei and moving walls."], "members": [{"member": "Al", "r²SCAN+rVV10": 145.6, "r²SCAN": 159.7, "PBEsol": 148.4, "LDA": 143.5, "HSE06": 178.6}, {"member": "Ga", "r²SCAN+rVV10": 144.5, "r²SCAN": 158.8, "PBEsol": 148.2, "LDA": 143.3, "HSE06": 178.1}, {"member": "In", "r²SCAN+rVV10": 147.8, "r²SCAN": 161.2, "PBEsol": 150.8, "LDA": 146.6, "HSE06": 180.2}, {"member": "Sc", "r²SCAN+rVV10": 148.4, "r²SCAN": 161.7, "PBEsol": 151.8, "LDA": 147.8, "HSE06": 180.9}, {"member": "Y", "r²SCAN+rVV10": 147.3, "r²SCAN": 160.6, "PBEsol": 150.2, "LDA": 145.4, "HSE06": 179.9}, {"member": "La", "r²SCAN+rVV10": 142.9, "r²SCAN": 155.7, "PBEsol": 145.8, "LDA": 141.9, "HSE06": 174.8}, {"member": "Gd", "r²SCAN+rVV10": 145.7, "r²SCAN": 159.0, "PBEsol": 148.6, "LDA": 144.1, "HSE06": 178.2}, {"member": "Lu", "r²SCAN+rVV10": 148.7, "r²SCAN": 162.1, "PBEsol": 151.5, "LDA": 146.5, "HSE06": 181.1}], "agreement": {"margin": 2.0, "all methods": {"on_each_member's_sign": {"agree": 8, "disagree": 0}, "on_each_pair's_order": {"agree": 11, "disagree": 0, "too_close_to_tell": 17}}, "r²SCAN against r²SCAN+rVV10": {"on_each_member's_sign": {"agree": 8, "disagree": 0}, "on_each_pair's_order": {"agree": 13, "disagree": 0, "too_close_to_tell": 15}, "mean_difference": 13.5, "mean_absolute_difference_as_percent_of_the_mean_size": 9.2, "mean_absolute_difference_in_changes_between_members_as_percent_of_their_mean_size": 21.8}, "PBEsol against r²SCAN+rVV10": {"on_each_member's_sign": {"agree": 8, "disagree": 0}, "on_each_pair's_order": {"agree": 15, "disagree": 0, "too_close_to_tell": 13}, "mean_difference": 3.05, "mean_absolute_difference_as_percent_of_the_mean_size": 2.1, "mean_absolute_difference_in_changes_between_members_as_percent_of_their_mean_size": 14.1}, "LDA against r²SCAN+rVV10": {"on_each_member's_sign": {"agree": 8, "disagree": 0}, "on_each_pair's_order": {"agree": 15, "disagree": 0, "too_close_to_tell": 13}, "mean_difference": -1.47, "mean_absolute_difference_as_percent_of_the_mean_size": 1.0, "mean_absolute_difference_in_changes_between_members_as_percent_of_their_mean_size": 28.1}, "HSE06 against r²SCAN+rVV10": {"on_each_member's_sign": {"agree": 8, "disagree": 0}, "on_each_pair's_order": {"agree": 13, "disagree": 0, "too_close_to_tell": 15}, "mean_difference": 32.6, "mean_absolute_difference_as_percent_of_the_mean_size": 22.3, "mean_absolute_difference_in_changes_between_members_as_percent_of_their_mean_size": 22.7}}}, {"quantity": "the barrier on the lowest free path found, in meV per formula unit", "methods_and_checks": ["DFT, from structures that the learned potential PET-MAD proposed. Each semilocal functional has its own relaxations, and any other method is a single point on those of r²SCAN+rVV10. A barrier is its top over the starting state, so it leaves out the larger climb from any lower structure on the way. On a free path the rows of atoms needn't reverse in step, so its barrier depends on the cell's size. The main method is r²SCAN+rVV10. The other methods have only the saddle that is highest in the main one. Barriers have no measured values. The nearest checks against measurements follow, for r²SCAN+rVV10. The steepest slope of a uniform reversal's energy against its polarisation, on the route where it's least, against the coercive fields along c of (111) HfO2 films with Ce, Y or Zr: 7.7 times as large on 5 values (mark 50%). This missed our marks. Films switch by nuclei and moving walls."], "members": [{"member": "Al", "r²SCAN+rVV10": 40.6, "r²SCAN": 39.6, "PBEsol": 40.1, "LDA": 35.7}, {"member": "Ga", "r²SCAN+rVV10": 40.4, "r²SCAN": 40.1, "PBEsol": 38.8, "LDA": 33.8, "HSE06": 38.8}, {"member": "In", "r²SCAN+rVV10": 56.7, "r²SCAN": 56.2, "PBEsol": 53.5, "LDA": 49.2}, {"member": "Sc", "r²SCAN+rVV10": 57.1, "r²SCAN": 61.3, "PBEsol": 56.3, "LDA": 56.2}, {"member": "Y", "r²SCAN+rVV10": 51.8, "r²SCAN": 52.1, "PBEsol": 49.3, "LDA": 43.6, "HSE06": 50.7}, {"member": "La", "r²SCAN+rVV10": 50.1, "r²SCAN": 48.4, "PBEsol": 47.1, "LDA": 41.8}, {"member": "Gd", "r²SCAN+rVV10": 51.1, "r²SCAN": 51.3, "PBEsol": 48.6, "LDA": 43.0, "HSE06": 49.9}, {"member": "Lu", "r²SCAN+rVV10": 54.5, "r²SCAN": 54.6, "PBEsol": 51.9, "LDA": 46.6, "HSE06": 52.7}]}, {"quantity": "the polarisation that reverses by the tetragonal structure, in μC/cm²", "methods_and_checks": ["DFT, from structures that the learned potential PET-MAD proposed. Each semilocal functional has its own relaxations, and any other method is a single point on those of r²SCAN+rVV10. The nearest checks against measurements follow, for r²SCAN+rVV10. The polarisation by the tetragonal route, against spontaneous ones inferred from Y-doped HfO2 films: 12% off on 3 values (mark 20%). This met our marks. That polarisation, against √3 times the remanent one of (111) HfO2 films with Ce, Y or Zr: 2.1 times as large on 5 values (mark 20%); the changes are 46% off; 2 of 2 go the right way. This missed our marks. A remanent value counts only the part of a film that is polar and switches."], "members": [{"member": "Al", "r²SCAN+rVV10": 51.4, "r²SCAN": 49.2, "PBEsol": 52.2, "LDA": 54.8}, {"member": "Ga", "r²SCAN+rVV10": 51.8, "r²SCAN": 49.6, "PBEsol": 52.5, "LDA": 55.1}, {"member": "In", "r²SCAN+rVV10": 53.6, "r²SCAN": 51.6, "PBEsol": 54.2, "LDA": 56.5}, {"member": "Sc", "r²SCAN+rVV10": 53.8, "r²SCAN": 51.9, "PBEsol": 54.5, "LDA": 56.8}, {"member": "Y", "r²SCAN+rVV10": 53.4, "r²SCAN": 51.4, "PBEsol": 54.1, "LDA": 56.3}, {"member": "La", "r²SCAN+rVV10": 52.8, "r²SCAN": 50.7, "PBEsol": 53.3, "LDA": 55.7}, {"member": "Gd", "r²SCAN+rVV10": 53.6, "r²SCAN": 51.4, "PBEsol": 54.0, "LDA": 56.3}, {"member": "Lu", "r²SCAN+rVV10": 53.7, "r²SCAN": 51.7, "PBEsol": 54.3, "LDA": 56.6}], "agreement": {"margin": 0.3, "all methods": {"on_each_member's_sign": {"agree": 8, "disagree": 0}, "on_each_pair's_order": {"agree": 18, "disagree": 0, "too_close_to_tell": 10}}, "r²SCAN against r²SCAN+rVV10": {"on_each_member's_sign": {"agree": 8, "disagree": 0}, "on_each_pair's_order": {"agree": 19, "disagree": 0, "too_close_to_tell": 9}, "mean_difference": -2.07, "mean_absolute_difference_as_percent_of_the_mean_size": 3.9, "mean_absolute_difference_in_changes_between_members_as_percent_of_their_mean_size": 13.1}, "PBEsol against r²SCAN+rVV10": {"on_each_member's_sign": {"agree": 8, "disagree": 0}, "on_each_pair's_order": {"agree": 18, "disagree": 0, "too_close_to_tell": 10}, "mean_difference": 0.625, "mean_absolute_difference_as_percent_of_the_mean_size": 1.2, "mean_absolute_difference_in_changes_between_members_as_percent_of_their_mean_size": 14.5}, "LDA against r²SCAN+rVV10": {"on_each_member's_sign": {"agree": 8, "disagree": 0}, "on_each_pair's_order": {"agree": 18, "disagree": 0, "too_close_to_tell": 10}, "mean_difference": 3.0, "mean_absolute_difference_as_percent_of_the_mean_size": 5.7, "mean_absolute_difference_in_changes_between_members_as_percent_of_their_mean_size": 24.9}}}, {"quantity": "the polarisation that reverses across the cation planes, in μC/cm²", "methods_and_checks": ["DFT, from structures that the learned potential PET-MAD proposed. Each semilocal functional has its own relaxations, and any other method is a single point on those of r²SCAN+rVV10. The nearest checks against measurements follow, for r²SCAN+rVV10. The polarisation by the tetragonal route, against spontaneous ones inferred from Y-doped HfO2 films: 12% off on 3 values (mark 20%). This met our marks. That polarisation, against √3 times the remanent one of (111) HfO2 films with Ce, Y or Zr: 2.1 times as large on 5 values (mark 20%); the changes are 46% off; 2 of 2 go the right way. This missed our marks. A remanent value counts only the part of a film that is polar and switches."], "members": [{"member": "Al", "r²SCAN+rVV10": 70.5, "r²SCAN": 72.1, "PBEsol": 70.0, "LDA": 69.4}, {"member": "Ga", "r²SCAN+rVV10": 69.9, "r²SCAN": 71.4, "PBEsol": 69.4, "LDA": 68.9}, {"member": "In", "r²SCAN+rVV10": 67.6, "r²SCAN": 68.9, "LDA": 67.0}, {"member": "Sc", "r²SCAN+rVV10": 67.6, "r²SCAN": 68.9, "PBEsol": 67.3, "LDA": 67.0}, {"member": "Y", "r²SCAN+rVV10": 67.5, "r²SCAN": 68.8, "PBEsol": 67.1, "LDA": 66.8}, {"member": "La", "r²SCAN+rVV10": 67.5, "r²SCAN": 68.9, "PBEsol": 67.3, "LDA": 67.0}, {"member": "Gd", "r²SCAN+rVV10": 67.1, "r²SCAN": 68.7, "PBEsol": 67.0, "LDA": 66.7}, {"member": "Lu", "r²SCAN+rVV10": 67.4, "r²SCAN": 68.7, "PBEsol": 67.1, "LDA": 66.8}]}]}